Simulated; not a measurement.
{"title": "the first reaction of H• near the Ge–Ge back bond of (*Ge)₃GeF, on Ge(111), with one F on each top Ge atom", "sort": "an etchant's first reaction at a bond", "process": "chemical etching, by neutral molecules or atoms in a vacuum, with no ions, light or solvent", "equation": "the surface + H(g) → H (on its neighbour Ge37), with the surface's Ge28–Ge37 parted", "notation": "A star marks an atom that is bound to the rest of the solid, a dot a dangling bond, and (g) one molecule or atom in the gas.", "surface": "Ge(111), with one F on each top Ge atom. It was made from the H-ended face, with F in place of each H.", "molecules": ["H, hydrogen atom"], "method": {"slab": "The slab was cut from the bulk crystal, with 3 bilayers and an H-capped back. The lowest bilayer and its H are held. For this record DFT relaxed all but the 27 held atoms of the slab's 72 (Ge₅₄H₉F₉), in a periodic cell of 12.00 by 12.00 Å at 120° (1.25 nm²) that is 25 Å high. The cell's sides and the held atoms' places were set beforehand, with our DFT code, another plane-wave PAW code.", "dft": "Plane-wave PAW DFT in VASP 6.6.1, with a cutoff of 500 eV, a 2×2 mesh of k-points shifted from Γ by 0.5 and 0.5 of a step, Gaussian smearing of 0.01 eV and a dipole correction. Each gas is one molecule in a box, at the same cutoff. The PAW datasets are VASP's F_GW_new, Ge_GW, Ge_d and H_GW, whose projectors are applied in real space on slabs. Of an element's two, the one with the d shell as valence is for its atoms in the bonds that the search named, those that leave, those bound to N, O or F before the step, and a gas's. Structures were converged on r²SCAN+rVV10's own forces, to 0.045 eV/Å unless a doubt says otherwise, by our optimiser, in which a learned potential only chooses the next point. Each energy is then a single point from a fresh start, with its total moment held at a whole number. Where a closed shell on a slab had orbitals that polarise easily, or a narrow gap, a start with opposed moments was tried too, and a triplet if that won, if the gap was narrow or, in r²SCAN+rVV10, if one atom had filled and empty levels close together. A molecule with a small gap was tried at other total moments. Other methods began from r²SCAN+rVV10's moments, and on a slab kept an open shell's total. The lowest state is given, and that search can miss a lower one. The values in HSE06-D3(BJ), rev-vdW-DF2 and RPBE are such single points on r²SCAN+rVV10's structures, and not those methods' own minima or saddles. RPBE has no dispersion term, so can put a state that dispersion binds, as it does a large adsorbed molecule, far too high. Short launches in RPBE start each run, seed its spins, and print the charges of r²SCAN+rVV10's orbitals, which they then hold still. Their energies and forces, of which VASP can warn, aren't used. HSE06's exact exchange is on VASP's coarser grid (PRECFOCK = Fast), which by an estimate puts about 1% of such cases off by 0.02 to 0.05 eV, or over 10% of a small value.", "search": "Paths were searched with the potential PET-MAD (PET-MAD-S 1.6, learned from r²SCAN without spin), with D3(BJ) added. From 4 choices of reacting atoms it relaxed 80 poses with the bonds half made, tried to climb from 4 of them to saddles, and drove the bonds from 10 other starts, and found 5 paths, repeats included. The choices were of these sorts: at the reacting atom; at its neighbour. One of the lowest paths was then tried in DFT. A lower path, or another reaction altogether, may exist. Any barrier between the gas and the path's start wasn't searched for in DFT. Beside those counts, a second search from 24 new starts, with another learned potential, offered DFT one further path. Paths that begin after some other reaction were refused.", "zero_point_terms": "They are harmonic, from the vibrations of 6 atoms at and around the reacting bonds, with all the others held. DFT's are from central differences of 0.03 Å, which soften the turning of an X–H, so that a free H₂'s or HF's reads up to about 200i cm⁻¹. "}, "known_errors": ["For five abstractions of H from silanes and germane by H or Br atoms in the gas, whose measured activation energies are 0.03 to 0.22 eV, r²SCAN+rVV10 and HSE06-D3(BJ) gave no barrier, and CCSD(T) on r²SCAN+rVV10's paths was 67% too low, so all missed our mark. The highest step of one atom's removal didn't predict the measured activation energies of eight whole etches of Si and SiO₂, and missed our mark. Three of those, all by halogens or their atoms, had a stage for which no path to a stable product was found, and the other five were off by 0.8 eV on average (about 80%). These checks, and any counts of repeated searches, are from calculations in our DFT code, another code. The quickest 26 of 28 steps that were searched afresh in both codes had the same sort of outcome, though in one a search found only a part of the path. Their r²SCAN+rVV10 barriers and other energies differed by a mean 0.018 eV (under 2%), and by at most 0.05 eV but for two reaction energies (0.13 and 0.28 eV), whose searches probably found different products. The other 2 weren't compared.", "In a random 44 steps with a whole barrier, a harder search from another seed moved that by a mean 0.04 eV (3%), and lowered no highest saddle by over 0.05 eV, but in two it found only a barrier 0.3 or 0.5 eV (5 or 48%) higher. Of eight with a partial or stray path, it lowered one by 1.05 eV (75% of those barriers' mean). Of 11 with no barrier, it gave a saddle in one. ", "Energies are electronic ones, extrapolated to no smearing, with no zero-point, thermal or entropy terms and no spin–orbit coupling. They hold for this slab and coverage, and the slab's size wasn't varied for this case.", "Only this bond was searched, so the etchant may react more easily at another. "], "doubts": ["Semilocal DFT spreads an unpaired electron too widely, which usually lowers a radical's barriers, and can remove them.", "Some of these results are doubtful; see the notes after them."], "reacting_bonds": {"mechanism_searched": "A search for the cleavage of just this bond found no path from the whole etchant and surface. So this one asked only for the radical's binding to either of its atoms, and the equation tells what followed. A further try then did find a path for that cleavage, which has a record of its own.", "how_the_search_began": "at its neighbour", "bonds_to_form": ["Ge37–H73"]}, "outcome": "No barrier was found along this path. DFT followed it downhill to the reacted state. It starts 0.06 eV below the reactants apart, with the gas's nearest atom 2.7 Å from one of the surface's.", "values": [{"quantity": "barrier from the path's start to its end", "definition": "No saddle was found, in r²SCAN+rVV10. The other methods didn't test that.", "eV": {"r²SCAN+rVV10": 0.0}}, {"quantity": "reaction energy", "definition": "The energy of the path's end less that of the reactants apart. It's negative where the step releases energy. The product is the minimum in which this path ends, and may not be the lowest.", "eV": {"r²SCAN+rVV10": -0.97, "HSE06-D3(BJ)": -0.62, "rev-vdW-DF2": -1.31, "RPBE": -1.12}, "agreement": "The slab's 3 methods with dispersion agree on the sign, and span 0.69 eV, or 71% of r²SCAN+rVV10's value. RPBE, without dispersion, has the same sign as r²SCAN+rVV10.", "zero_point_term_to_add_eV": {"r²SCAN+rVV10": 0.18}}], "notes": ["HSE06-D3(BJ)'s values, and any that build on them, are less sure for the path's end, where r²SCAN+rVV10's gap is under 0.3 eV, since exact exchange on so few k-points can open a false gap."], "states": {"about": "All of these are r²SCAN+rVV10's, unless a key names another method. An atom's number is its place in the cell, and a bonded neighbour is any atom within about 1.3 times the sum of the covalent radii, which at a saddle can be a mere contact. Energies count from the surface before the step, with any arriving gas far away. Stiff vibrations are the harmonic ones above 1300 cm⁻¹, of the atoms around the reacting bonds alone. An atom's moment is that within its Voronoi cell. A slab's gap and edges are those of the whole thin slab at its k-points, surface states and underside included, so they aren't the material's own. Those points omit Γ, so they can overstate even the slab's gap, and serve only to compare states. The dipole is the whole cell's, and is positive where its positive end is on top. Bader's charges are left out where their basins were doubtful, and on a slab with covalent bonds between like atoms, where their signs can mislead. Hirshfeld's are on another scale, and are usually several times smaller. ", "in_order": [{"state": "the surface before the step", "is": "a minimum", "bonded_neighbours_Å": {"Ge37": "Ge52 2.42, Ge47 2.43, Ge46 2.43, Ge28 2.45"}, "hirshfeld_charges_e": {"Ge37": 0.0}, "gap_eV": {"r²SCAN+rVV10": 1.37, "HSE06-D3(BJ)": 1.72}, "band_edges_from_the_vacuum_eV": {"r²SCAN+rVV10": {"highest_filled": -7.42, "lowest_empty": -6.05}, "HSE06-D3(BJ)": {"highest_filled": -7.72, "lowest_empty": -6.0}}, "dipole_e_Å": -1.97}, {"state": "the arriving gas", "is": "an atom of H", "bonded_neighbours_Å": {"H73": "none"}, "hirshfeld_charges_e": {"H73": 0.0}, "moments_muB": {"molecule": 1.0, "H73": 1.0}}, {"state": "the path's start", "is": "no minimum, but the point from which DFT's free relaxation began, as the potential's search placed it", "energy_eV": -0.06, "lengths_Å": {"Ge37–H73": 3.8}}, {"state": "the path's end", "is": "a minimum", "energy_eV": -0.97, "lengths_Å": {"Ge37–H73": 1.54}, "stiff_vibrations_per_cm": [2086], "bonded_neighbours_Å": {"Ge37": "H73 1.54, Ge46 2.46, Ge52 2.46, Ge47 2.46", "H73": "Ge37 1.54"}, "hirshfeld_charges_e": {"Ge37": 0.09, "H73": -0.01}, "moments_muB": {"cell": 1.0, "Ge28": 0.27}, "gap_eV": {"r²SCAN+rVV10": 0.0, "HSE06-D3(BJ)": 0.0}, "dipole_e_Å": -1.83, "other_bonds_since_the_reactants": "Ge28–Ge37 parted"}]}, "structures": {"about": "Positions in Å of the reacting groups and the atoms that hold them, with the vacuum along +z. The minima and saddles are r²SCAN+rVV10's. The slab is periodic in its plane, so two bonded atoms may be printed a cell apart.", "the path's start": "Ge28 2.00 8.09 11.63; Ge37 2.01 8.08 14.09; Ge46 4.02 6.92 14.80; Ge47 2.01 10.40 14.80; Ge52 0.00 6.92 14.80; H73 2.01 8.08 17.89", "the path's end": "Ge28 2.00 8.08 11.85; Ge37 2.01 8.08 15.59; Ge46 4.08 6.89 15.03; Ge47 2.01 10.47 15.03; Ge52 -0.06 6.89 15.02; H73 2.00 8.08 17.13"}, "notes_on_the_results": {"doubts": ["By the path's end, Ge28–Ge37 parted too. The search didn't ask for that, and the energies include it.", "In the path's end the slab has no gap over its k-points, as where a carrier spreads through it, so its total moment is only the one that was imposed. ", "The relaxation of the surface before the step ran out of steps, with a largest force of 0.06 eV/Å."]}, "run_times": ["search for the step's paths with the learned potential PET-MAD and D3(BJ), 2 runs (73 atoms): 963 to 2,298 s each on 16 vCPUs (AMD EPYC, Intel Xeon).", "starts for a second search with the learned potential PET-MAD and D3(BJ), 2 runs (73 atoms): 75 to 163 s each on 8 vCPUs (AMD EPYC).", "searches for saddles and their ends with a learned potential, and not DFT, 2 runs (73 atoms): 27 to 131 s each on one shared H100.", "single points on a second search's paths with the learned potential PET-MAD and D3(BJ), 2 runs (73 atoms): 19 to 21 s each on 4 vCPUs (AMD EPYC).", "search for the lowest product with the learned potential PET-MAD and D3(BJ) (73 atoms): 112 s on 16 vCPUs (AMD EPYC).", "search for open lines to the bond with the learned potential PET-MAD and D3(BJ) (73 atoms): 320 s on 16 vCPUs (AMD EPYC).", "first guesses at the step's saddles with the learned potential PET-MAD and D3(BJ) (73 atoms): 205 s on 16 vCPUs (AMD EPYC).", "relaxations with a learned potential, and not DFT (73 atoms): 18 s on one shared H100.", "checks of the proposed structures with the learned potential PET-MAD and D3(BJ) (73 atoms): 20 s on 8 vCPUs (AMD EPYC).", "search for an intact product with the learned potential PET-MAD and D3(BJ) (73 atoms): 197 s on 16 vCPUs (Intel Xeon).", "single points of a molecule or a capped cluster in HSE06-D3(BJ), ωB97M-V, r²SCAN+rVV10, in a triple-zeta basis, in PySCF, 2 runs (23 to 24 atoms): 179 to 591 s each on 16 vCPUs (AMD EPYC).", "single points of a molecule or a capped cluster in HSE06-D3(BJ), ωB97M-V, r²SCAN+rVV10, in a triple-zeta basis, in PySCF (1 atoms): 7 s on 8 vCPUs (Intel Xeon)."]}